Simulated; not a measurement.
{"formula": "YSc4Pt5", "space_group": "P4/mmm", "property": "optical response and colour of a metal", "method": {"name": "r²SCAN", "program": "dft", "known_error": "In our tests on 21 metals, its reflectance near 633 nm missed the measured one by 4 percentage points in the median, but by 19 to 28 in copper, TiN and AuAl₂, and in an earlier test by 38 in VN."}, "notes": ["The spectrum is that of independent particles, without local fields or spin–orbit coupling. The free electrons' damping isn't calculated, but taken as 0.1 eV. The transitions between bands are smeared by 0.1 eV, and their lifetimes, which would smooth peaks and dips, are left out.", "A reflectance is a flat surface's at normal incidence, and the colour is that of its mirror reflection in daylight. They and ε are means over polarisations. The film is free-standing and has that mean ε, and the sunlight is AM1.5G. The sphere is far smaller than the wavelength, and a value for a range is a mean over photon energy. The dip is the lowest clear local minimum from 390 to 750 nm, and its place is only rough.", "The lowest plasmon is taken as the first energy at which ε₁ rises through zero with an ε₂ under 2, or under 5 if that zero is sharp. The strongest peak of energy loss can lie far higher. Over 8 eV ε₁ often grazes zero, so the plasmon can be many eV wide, and another zero could have counted. Its energy hasn't been tested against measurement."], "structure": {"cell": {"a": 3.331, "c": 16.538}, "sites": [["Y", "1a", 0, 0, 0], ["Sc", "2g", 0, 0, 0.2092], ["Sc", "2g", 0, 0, 0.4035], ["Pt", "1d", 0.5, 0.5, 0.5], ["Pt", "2h", 0.5, 0.5, 0.1184], ["Pt", "2h", 0.5, 0.5, 0.3096]], "relaxed_in": "r²SCAN", "starting_structure": "a calculated one from the Alexandria database"}, "values": {"unscreened_plasma_energy_of_free_electrons_eV": 5.75, "least_unscreened_plasma_energy_over_polarisations_eV": 2.93, "polarisation_of_plasmon_and_onset": "across c", "lowest_plasmon_eV": 12.15, "interband_onset_eV": null, "reflectance_percent": {"450 nm": 26, "550 nm": 53, "633 nm": 60, "650 nm": 62}, "permittivity_at_633_nm": {"ε1": -6.5, "ε2": 8.2}, "dip_in_reflectance": {"wavelength_nm": 420, "reflectance_percent": 18}, "interband_ε2": {"0.5 eV": 48, "0.75 eV": 51, "1 eV": 20, "1.25 eV": 18, "1.5 eV": 12, "2 eV": 7.8, "3 eV": 3.4, "5 eV": 17}, "plasmonic_quality_−ε1/ε2_at_633_nm": 0.79, "colour_CIELAB": {"L*": 78, "a*": -4, "b*": 29, "C*": 30}, "sunlight_absorbed_by_an_opaque_piece_percent": 35, "daylight_through_a_10_nm_film_percent": 49, "width_of_hyperbolic_range_eV": 0.0, "absorption_of_a_small_sphere_in_water_um2_per_um3": {"400 to 700 nm": 32, "700 to 1350 nm": 4.9}, "mean_interband_ε2_from_800_to_2500_nm": 29}, "ground_state": {"method": "r²SCAN", "program": "dft", "energy_above_hull_meV_per_atom": 29, "magnetic_order": "none"}, "notes_on_the_results": {"notes": ["The free electrons' plasma energy is 5.75 eV (6.7 across c and 2.9 along c). The plasmon is given for light polarised across c, where the crystal conducts best. That polarisation's ε₁ first rises through zero at 2.72 eV, but with an ε₂ of 3.9 that is too damped to count as a plasmon. With such a loss a zero counts only if its width is under a fifth of its energy, and this one's width is 0.78 eV. The lowest zero that is sharp, or has little loss, is the plasmon at 12.15 eV.", "Up to 8 eV, the mean ε₂ of the transitions between bands has a local peak of 17 at 5.0 eV. For light polarised across c, the ε₂ of the transitions between bands is already over 1 at 0.3 eV, the lowest energy that is looked at, so no onset is given. A clear window, in which it stays under 1 just above the plasmon, is looked for only where the plasmon lies under 5 eV.", "At 633 nm, by axis, ε is −5.2 + 7.8i across c and −9.0 + 9.1i along c. Depending on the polarisation, it reflects 57% across c and 67% along c, a contrast of 10 points.", "Between 0.5 and 5 eV, a small sphere of it in water absorbs with its most prominent peak at 2.58 eV, where its cross-section for each volume is 50 μm² per μm³ and ε is −2.3 + 4.7i for the polarisation that absorbs most. The sphere's plasmon needs ε₁ near −3.5 and a small ε₂.", "From 0.31 eV to 0.69 eV, ε₁ is negative for one polarisation and positive for another, and that is the widest of several such stretches. But to count as hyperbolic it has to be larger in size than ε₂ in both, and no such range is 0.05 eV wide. Within that stretch it comes nearest at 0.44 eV, where ε is −265 + 73i across c and 47 + 113i along c."]}, "run_times": {"this_property": ["r²SCAN single point with independent-particle optics (10 atoms, 324 k-points, 162-point k-mesh for the optics, 182 bands, k·p interpolation between the k-points): 2.1 min on 4 vCPUs (AMD EPYC)."]}}